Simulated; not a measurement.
{"formula": "Mn2NiCuN", "space_group": "P4/mmm", "property": "orbital make-up of the electronic states", "method": {"name": "r²SCAN, with Löwdin's projections of the states", "program": "our DFT code", "known_error": "In our tests on 61 crystals, our DFT code and VASP agreed within 0.05 eV on a centre and 1 point on a share nine times in ten, but another choice of orbitals often changes a share by 10 to 60% of itself, and typically moves a centre by 0.1 eV, or by 0.3 for an early metal's d and 0.7 for a metal's p."}, "notes": ["Our DFT code projects the states on free atoms' orbitals, made orthogonal by Löwdin's method, and our own script averages over energy, so counts and shares are approximate.", "A shell's centre is the mean energy of the middle 80% of its filled states, over all its element's atoms, and its marks are the means around their 10% and 90% points. Its count includes its share of the bonds, so a formally empty shell has one too.", "What a shell has below the lowest energy that is counted, as in the 2s bands of N, O and F, is left out, so its count can be short.", "Energies are from the Fermi level, and states are counted down to −12 eV. A shell may have gaps between its marks, so its centre is a mean and needn't be a level. Weight in a distant band can pull a mark far out, and the centre too.", "Densities of states are of both spins, and are converged to about 5%, except beside narrow peaks and in dips. Those at the Fermi level are averaged over about 0.1 eV, so beside a steep edge they take in its tail.", "The rest of the states lies in shells that aren't named, such as most elements' outer s, or in no orbital, as between the atoms. Most metals' empty p shells aren't projected on, so their neighbours' counts and shares take in part of that weight.", "The remaining notes are on the crystal's structure and ground state.", "r²SCAN can give a metal moments that are too large, or that the real one lacks, and can choose the wrong order.", "r²SCAN's large moments on Mn made several metals' volumes over 5% too large in our tests."], "values": {"filled_shells": {"Mn 3d": {"electrons_per_atom": 5.5, "centre_eV": -3.34, "lower_mark_eV": -5.8, "upper_mark_eV": -1.3}, "Ni 3d": {"electrons_per_atom": 8.8, "centre_eV": -2.15, "lower_mark_eV": -4.7, "upper_mark_eV": -1.0}, "Cu 3d": {"electrons_per_atom": 9.8, "centre_eV": -3.07, "lower_mark_eV": -4.1, "upper_mark_eV": -2.1}, "N 2p": {"electrons_per_atom": 4.4, "centre_eV": -6.53, "lower_mark_eV": -8.1, "upper_mark_eV": -2.4}}, "states_at_the_fermi_level_per_eV_per_atom": 0.35, "mean_states_per_eV_per_atom_in_ranges_from_the_fermi_level": {"−1.5 to 0 eV": 0.61, "−0.3 to 0 eV": 0.33, "0 to 0.3 eV": 0.34, "0 to 1.5 eV": 0.62}, "shares_at_the_fermi_level_percent": {"Mn 3d": 44, "Ni 3d": 23, "N 2p": 5, "Cu 3d": 5, "the rest": 23}, "states_at_the_fermi_level_per_eV_per_atom_of_its_element": {"Mn 3d": 0.38, "Ni 3d": 0.4, "Cu 3d": 0.079, "N 2p": 0.092}}, "structure": {"cell": {"a": 3.913, "c": 3.727}, "sites": [["Mn", "2e", 0, 0.5, 0.5], ["Ni", "1a", 0, 0, 0], ["Cu", "1c", 0.5, 0.5, 0], ["N", "1b", 0, 0, 0.5]], "relaxed_in": "r²SCAN", "starting_structure": "a calculated one from the Alexandria database"}, "ground_state": {"method": "r²SCAN", "program": "our DFT code", "energy_above_hull_meV_per_atom": 68, "magnetic_order": "antiferromagnetic"}, "notes_on_the_results": {"notes": ["Within 1.5 eV of the Fermi level the density of states, per eV and atom and averaged over about 0.1 eV, is highest (1.65) at the lower end of that range. Within 1.5 eV of the Fermi level it is lowest (0.32) at −0.20 eV."]}, "run_times": {"this_property": ["Our DFT code, r²SCAN single point with density of states (10 atoms, 405 k-points, 2,601-point k-mesh for the density of states, spin-polarised): 19 s on 16 vCPUs (AMD EPYC)."]}}